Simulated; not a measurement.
{"formula": "Cs6K3GaSb4", "space_group": "P6_3/mmc", "property": "lattice thermal conductivity", "of": {"temperature_K": 600}, "method": {"name": "the phonons' Boltzmann equation with three-phonon, four-phonon and isotope scattering, and wave-like tunnelling between branches, on forces from r²SCAN+rVV10", "program": "The DFT code, phono3py 4.13 and FourPhonon 1.3, with our own scripts for the force constants", "known_error": "In our tests near 300 K, some in PBEsol, crystals that were too anharmonic for this method or had imaginary modes came out at 0.3 to 4 times the measured value."}, "notes": ["An element's sites are numbered in the order in which the structure lists them.", "Wavevectors q are in the reciprocal axes of the conventional cell.", "The values leave out spin–orbit coupling.", "The remaining notes are on the crystal's structure and ground state.", "Without spin–orbit coupling, a narrow gap in r²SCAN+rVV10 of a compound of Sb, Te, Hg or Tl can be too wide as well as too narrow."], "caution": "Some of these results are doubtful; see the notes after them.", "structure": {"cell": {"a": 10.93, "c": 11.45}, "sites": [["Cs", "12k", 0.2098, 0.4196, 0.5406], ["K", "6h", 0.1191, 0.2382, 0.25], ["Ga", "2c", "1/3", "2/3", 0.25], ["Sb", "2a", 0, 0, 0], ["Sb", "6h", 0.4731, 0.9462, 0.25]], "relaxed_in": "r²SCAN+rVV10", "starting_structure": "a measured one from the Crystallography Open Database"}, "values": {"conductivity_W_per_m_K": null}, "ground_state": {"method": "r²SCAN+rVV10", "program": "dft", "energy_above_hull_meV_per_atom": 0, "magnetic_order": "none"}, "notes_on_the_results": {"notes": ["The conductivity isn't settled, since in displacements as large as thermal motion's at 600 K the cubic forces are 40.0% of the harmonic ones, and we trust force constants of the lattice at rest only up to 30%. The fitted force constants give no imaginary phonon.", "Its phonons' widths are on average 8.0% of their frequencies, where we trust this perturbation theory only up to 8%. Without four-phonon scattering, whose calculated rates are unsure once they are so high, the mean width would be 4.2%. The solution itself came to 0.29 W/(m K), as a mean over directions. That and the figures below may be far off, and count as no values. In our tests, crystals that were too anharmonic mostly came out at 0.4 to 0.9 times their measured conductivities, but CuI at 4 times. The force constants were fitted to the forces in 46 randomly displaced supercells, with Born charges found by perturbation theory with r²SCAN.", "By direction, the solution came to 0.32 W/(m K) in the plane of a and b, and 0.24 along c.", "The heat capacity is 0.98 MJ/(m³ K). In displacements as large as classical thermal motion's, the cubic forces are 40% of the harmonic ones. The strongest bonds set that figure, which says little of a loosely held atom. Over all the modes, most of which carry little heat, the phonons' widths are on average 8.0% of their frequencies, and would be 4.2% without four-phonon scattering. Four-phonon collisions make 19% of the scattering of those that carry the heat.", "Half of the heat is carried by phonons below 21 cm⁻¹, and nine tenths below 61, in a spectrum that reaches 201 and whose widest gap runs from 139 to 192. Half is carried by free paths of over 7.3 nm, in modes that hold 0.81% of the heat capacity. Half is carried by phonons that are faster than 1.4 km/s, and half by those that live longer than 4.8 ps. These medians follow whichever modes still carry the heat, so more scattering can raise them.", "By frequency, in steps of 10 cm⁻¹ from zero, the shares of the heat are 8, 37, 25, 10, 5, 4, 2, 2, 1 and 1%, with 5% above 100. By branch, counted from the lowest at each wavevector, the first 6 carry 15, 25, 27, 4, 4 and 1%, and the other 78 together 23%.", "These are the 8 modes with the largest shares of the heat on this mesh of 245 wavevectors, each with its number of equivalent wavevectors, its frequency, speed and lifetime, and their joint share: branch 3 at q = (1/7, 0, 0), ×6, 13 cm⁻¹, 2.6 km/s, 15 ps, 8.3%; branch 3 at q = (1/7, 0, 1/5), ×12, 19 cm⁻¹, 2.4 km/s, 6.3 ps, 5.9%; branch 2 at q = (1/7, 0, 1/5), ×12, 12 cm⁻¹, 1.5 km/s, 15 ps, 5.5%; branch 2 at q = (1/7, 0, 0), ×6, 8 cm⁻¹, 1.5 km/s, 23 ps, 4.3%; branch 3 at q = (0, 0, 1/5), ×2, 15 cm⁻¹, 2.5 km/s, 14 ps, 3.3%; branch 5 at q = (1/7, 0, 2/5), ×12, 31 cm⁻¹, 2.2 km/s, 5.4 ps, 3.1%; branch 1 at q = (1/7, 0, 1/5), ×12, 11 cm⁻¹, 1.4 km/s, 8.0 ps, 2.5%; branch 3 at q = (1/7, 1/7, 0), ×6, 23 cm⁻¹, 2.4 km/s, 6.1 ps, 2.3%. The modes nearest Γ also stand for the longer waves that the mesh misses, so their shares, and those of the lowest frequencies, depend on the mesh. The four-phonon rates are sampled at random, so the lifetime and share of a mode that is scattered mostly that way can be far off.", "It would be 20% higher without four-phonon scattering, the same with one isotope of each element, and the same by relaxation times. Tunnelling between modes gives 41% of it, or 0.12 W/(m K), which is left out of the shares of the heat above. Our own correction for the longest sound waves, which phono3py's mesh samples poorly, gives 9% of the conductivity. In grains of 100 nm, whose walls scatter every phonon, it is 0.27 W/(m K), or 93% as much. That includes 0.12 W/(m K) of tunnelling, which was calculated again with the walls' scattering added to the modes' widths. Of the heat in those grains, tunnelling aside, half is carried below 23 cm⁻¹ and nine tenths below 68, and the lowest three branches carry 64%. With tunnelling, the conductivity within such a grain is 0.30 W/(m K) along a, 0.30 along b and 0.22 along c. Tunnelling isn't calculated again for the mean values without four-phonon scattering and with one isotope of each element, but is held at 0.12 W/(m K).", "By the fitted force constants, the lowest optical mode at Γ is 30 cm⁻¹, moving the atoms mostly perpendicular to c, with 100% of its kinetic energy on Cs; and the lowest mode of the waves that double the cell, at A, is 20 cm⁻¹, moving the atoms mostly perpendicular to c, with 61% of its kinetic energy on Cs and 28% on Sb (21% on Sb2). Under 40 cm⁻¹ the fit can be off by tens of cm⁻¹, and can hide a weak instability. A mode can be low because its atoms are heavy, so these shares needn't show which atom is held most loosely.", "At 600 K its phonons are strongly damped. Heat then also shifts their frequencies, which is left out, and can change the value by a third or more.", "A separate calculation of its harmonic spectrum, by frozen waves, found no imaginary mode at its own wavevectors."]}, "run_times": {"this_property": ["Drawing of randomly displaced supercells: 2 s on 4 vCPUs (AMD EPYC).", "r²SCAN+rVV10 single point, 50 runs: from 18 s (84 atoms, 2 k-points) to 1.8 min (140 atoms, 4 k-points) on 16 vCPUs (AMD EPYC), summing to 34 min.", "r²SCAN DFPT permittivity and Born charges with their ground state (28 atoms, 3×3×3 k-mesh, further k-points of its own for the field's response): 1.8 min on 16 vCPUs (AMD EPYC).", "phono3py and FourPhonon, phonon Boltzmann transport with three-phonon scattering and randomly sampled four-phonon processes, after a fit of force constants to given forces (28 atoms, 245 three-phonon q-points): 4.0 min on 16 vCPUs (AMD EPYC).", "Together these used 11 vCPU-hours."]}}